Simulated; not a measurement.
{"formula": "YScMgIn", "space_group": "F-43m", "property": "orbital make-up of the electronic states", "method": {"name": "r²SCAN, with Löwdin's projections of the states", "program": "our DFT code", "known_error": "In our tests on 61 crystals, our DFT code and VASP agreed within 0.05 eV on a centre and 1 point on a share nine times in ten, but another choice of orbitals often changes a share by 10 to 60% of itself, and typically moves a centre by 0.1 eV, or by 0.3 for an early metal's d and 0.7 for a metal's p."}, "notes": ["Our DFT code projects the states on free atoms' orbitals, made orthogonal by Löwdin's method, and our own script averages over energy, so counts and shares are approximate.", "A shell's centre is the mean energy of the middle 80% of its filled states, over all its element's atoms, and its marks are the means around their 10% and 90% points. Its count includes its share of the bonds, so a formally empty shell has one too.", "Energies are from the Fermi level, and states are counted down to −17 eV. A shell may have gaps between its marks, so its centre is a mean and needn't be a level. Weight in a distant band can pull a mark far out, and the centre too.", "Densities of states are of both spins, and are converged to about 5%, except beside narrow peaks and in dips. Those at the Fermi level are averaged over about 0.1 eV, so beside a steep edge they take in its tail.", "The rest of the states lies in shells that aren't named, such as most elements' outer s, or in no orbital, as between the atoms. Most metals' empty p shells aren't projected on, so their neighbours' counts and shares take in part of that weight.", "The d shells of Y and Sc are wide enough to take in part of the neighbours' states, so their weight in the filled states and at the Fermi level can be too high.", "These states are calculated without spin–orbit coupling, which would split In 5p."], "caution": "The crystal's structure or ground state is in some doubt; see the notes after the results.", "structure": {"cell": {"a": 7.315}, "sites": [["Y", "4a", 0, 0, 0], ["Sc", "4b", 0.5, 0.5, 0.5], ["Mg", "4c", 0.25, 0.25, 0.25], ["In", "4d", 0.75, 0.75, 0.75]], "relaxed_in": "r²SCAN", "starting_structure": "a calculated one from the Alexandria database"}, "values": {"filled_shells": {"Y 4d": {"electrons_per_atom": 2.5, "centre_eV": -1.65, "lower_mark_eV": -4.4, "upper_mark_eV": -0.2}, "Sc 3d": {"electrons_per_atom": 1.8, "centre_eV": -1.17, "lower_mark_eV": -3.6, "upper_mark_eV": -0.1}, "In 5s": {"electrons_per_atom": 1.2, "centre_eV": -5.97, "lower_mark_eV": -6.9, "upper_mark_eV": -3.9}, "In 5p": {"electrons_per_atom": 2.9, "centre_eV": -2.11, "lower_mark_eV": -3.9, "upper_mark_eV": -0.9}}, "states_at_the_fermi_level_per_eV_per_atom": 0.67, "mean_states_per_eV_per_atom_in_ranges_from_the_fermi_level": {"−1.5 to 0 eV": 0.63, "−0.3 to 0 eV": 0.68, "0 to 0.3 eV": 0.68, "0 to 1.5 eV": 1.03}, "shares_at_the_fermi_level_percent": {"Sc 3d": 47, "Y 4d": 37, "In 5p": 3, "the rest": 14}, "states_at_the_fermi_level_per_eV_per_atom_of_its_element": {"Y 4d": 0.98, "Sc 3d": 1.24, "In 5s": 0.004, "In 5p": 0.077}}, "ground_state": {"method": "r²SCAN", "program": "our DFT code", "energy_above_hull_meV_per_atom": 33, "magnetic_order": "antiferromagnetic", "kind_of_order_is_decided_in_this_method": false}, "notes_on_the_results": {"notes": ["Within 1.5 eV of the Fermi level the density of states, per eV and atom and averaged over about 0.1 eV, is highest (1.77) at +1.30 eV. Within 1.5 eV of the Fermi level it is lowest (0.43) at +0.40 eV.", "The remaining notes are on the crystal's structure and ground state.", "The magnetic order is undecided, since the lowest states are too close to rank with confidence. DFT often gives a metal weak moments that the real one lacks, so this one's may not be real.", "In its magnetic order, a distortion strains the crystal by up to 1.0%, which is averaged out in the structure that is given."]}, "run_times": {"this_property": ["Our DFT code, r²SCAN single point with density of states (8 atoms, 245 k-points, 1,521-point k-mesh for the density of states, spin-polarised): 32 s on 16 vCPUs (AMD EPYC)."]}}